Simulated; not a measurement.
{"film": "amorphous In–Ga–Zn oxide (In:Ga:Zn = 3:1:1)", "defect": "one added H", "method": "Plane-wave PAW DFT in VASP 6.6.1, with the potentials In_d, Ga_d_GW, Zn, O and H, at 450 eV, in a periodic amorphous cell of about 72 metal atoms, made self-consistent at the one k-point (¼, ¼, ¼). Each run begins with a rough one in PBEsol, which in a charged cell gives a BRMIX warning, as it starts from neutral atoms. Every run is a single point at a structure that r²SCAN relaxed in our DFT code, in a cell that a learned potential had quenched. A defect's structure is a minimum from a search about one site. It needn't be the lowest there, nor its charge the stable one. The cell has one defect for about 100 O, and a uniform background cancels any charge. Its O are matched to the perfect film's by the least movement, which also names any vacant site, and a distance from the defect is from the nearest of that site and its H. r²SCAN and LAK are meta-GGAs, and HSE06 is a screened hybrid. A shift is a core electron's binding energy, as XPS sees it, less its element's mean in the perfect cell. An initial-state shift has no hole, and is that of the depth of r²SCAN's 1s level, for the metals too. A shift with the hole comes from the cost in total energy of taking an electron from one atom's O 1s, In 3d, Ga 2p or Zn 2p shell and out of the cell, while the valence electrons relax, without spin, and the atoms and the other core electrons are held. That cost less the 1s level's depth is set against its mean over eight O, or two atoms of that metal, drawn at random from the perfect cell, and the difference is added to the initial-state shift. A defect's cell is aligned with the perfect one on the levels of the half of the atoms that lie furthest from the defect. The atoms described are any hydroxyl's O, the nearest metal to any H on metal and, where electrons are trapped, the nearby metal or pair of metals whose spheres gain most s electrons in r²SCAN. Beside an H, those must also match the metals that hold the electrons in our DFT code. If that leaves no O or no metal, the most changed one is added, which is that within 4 Å whose 1s level the defect moves most, up or down. In, Ga and Zn count as bonded to O within 2.65, 2.35 and 2.5 Å, and to H within 2.45, 2.2 and 2.25, and H to O within 1.3.", "film's_making": "The film is modelled by 8 cubic, periodic and stoichiometric cells of 168 atoms, with no surface and no hydrogen of their own. A learned potential cooled each from a melt, at 10 K/ps from 1,900 to 700 K, at no pressure. r²SCAN relaxed the cells to zero pressure, though a cube keeps a shear stress of about 1 GPa, and aged them: it put a vacancy (neutral, and +2) or a proton at each O, or a hydride beside each metal atom, relaxed, undid that and relaxed again, and kept any form that was over 0.04 eV lower with no O–O or metal–metal bond. A wider search can still find lower ones. A sputtered or ALD film isn't made so, and its structure may differ.", "known_errors": "An initial-state shift can have the wrong sign beside a defect: in our first 450 or so defects, r²SCAN's hole added 0.4 to 1.0 eV at a hydroxyl, and took 0.3 to 1.0 eV from a metal with trapped electrons, 0.2 ± 0.1 from a hydride's metal and 0.1 ± 0.2 from an O beside a vacancy. Beside a charged defect that was alone, with no free carriers, the shifts would be roughly 0.2 eV higher for each positive charge and lower for each negative one, which can be 100% of them, and that isn't added. The few drawn atoms leave the zero of the shifts with a hole unsure by about 0.04 eV, or 8% of a shift of 0.5 eV. In five defects' cells, a cutoff of 600 eV or four k-points moved r²SCAN's shifts by at most 0.01 eV, or 2% of their mean size. Between gases, such shifts were within about 5% of those of PySCF with all electrons, though each metal had only two or three gases. No larger cell was tried, and no second code has repeated a film.", "lab_check": "Against hydroxyls' measured O 1s shifts in eight crystalline hydroxides and oxyhydroxides, r²SCAN's were 14% (0.16 eV) off on average, mostly too small, which passes our bar of 25%. LAK's and HSE06's were 12% off. In amorphous InGaZnO₄, ZnGa₂O₄ and ZnAl₂O₄, seven separations of O 1s from a metal's line, less the same in that metal's own oxide, were 92% (0.23 eV) off in r²SCAN, which misses that bar, though the sources themselves scatter by 0.1 to 0.3 eV. The shifts of metal–metal bonds in GaSe and InSe had the right sign and were 33% too small, but are too few for a test. No shift at a vacancy or a hydride was checked.", "series": "XPS shifts: added H atoms in amorphous In–Ga–Zn oxide (In:Ga:Zn = 3:1:1)", "cell": {"name": "cell 5, site 126", "atoms_with_no_defect": "In42 Ga14 Zn14 O98", "side_Å": 13.07, "film's_density_g/cm³": 6.27}, "charge": "−1", "hydrogen_is": "a hydroxyl", "atoms_within_4_Å_of_the_defect_or_described_below,_by_their_numbers_in_this_cell,_xyz_in_Å": "H 168: 0.00 0.00 0.00; O 139: -0.52 0.59 -0.59; O 135: 0.78 -0.89 1.38; Ga 51: -0.64 -2.06 1.30; In 23: -0.63 2.53 0.57; Ga 48: -2.58 0.73 -0.57; In 0: 1.93 -0.73 -2.07; O 163: -2.33 -1.37 1.16; O 142: -2.36 1.38 1.29; O 145: 2.97 0.46 -0.47; Ga 45: -0.38 1.94 -2.36; In 33: 1.23 0.55 2.78; O 151: -0.57 -3.04 -0.22; O 105: 0.66 2.38 2.12; O 126: 2.19 -2.34 -0.69; O 160: 1.39 1.25 -2.70; O 165: -2.78 -0.74 -1.78; O 91: 0.55 3.20 -1.01; In 37: 3.06 -1.31 0.92; O 108: -2.04 2.44 -1.37; O 130: 0.37 -2.00 -2.86; In 22: -1.62 -2.54 -1.98; In 8: 2.57 2.45 -1.24; O 106: -1.22 0.71 -3.55; Zn 65: 3.57 -0.58 -4.02", "about_this_form": ["In r²SCAN this form's highest filled level lies over the conduction edge or within 0.3 eV of it, so in a larger cell the band may take its electrons.", "Its H is bonded as at charge +1, and metals nearby trap the two further electrons. Except in Ga-rich films with no In, such forms nearly always lie over their site's form at +1 in HSE06, even with the Fermi level at the conduction edge.", "The film doesn't go back once this defect is undone, so its changes include a lasting rearrangement."], "atoms": [{"line": "O 1s of atom 139", "is": "a hydroxyl's O", "neighbours_(and_how_many_O_each_metal_has)": "Ga at 2.07 Å (5 O), Ga at 2.23 Å (6 O), In at 2.26 Å (6 O); H at 0.984 Å", "from_the_defect_Å": 0.98, "in_the_perfect_film": "Ga at 1.86 Å (4 O), Ga at 2.17 Å (6 O), In at 2.24 Å (6 O), In at 2.33 Å (6 O)", "moved_from_there_Å": 0.25, "initial-state_shift_in_r²SCAN_eV": 0.64, "of_which_the_change_from_the_perfect_film_eV": 0.38, "shift_with_the_hole_eV": {"r²SCAN": 1.27, "LAK": 1.42, "HSE06": 1.26}}, {"line": "In 3d of atom 0", "is": "a metal with a share of the trapped electrons", "neighbours": "O at 2.14, 2.15, 2.16 and 2.25 Å; nearest metal Zn at 2.55 Å", "from_the_defect_Å": 2.93, "in_the_perfect_film": "O at 2.15, 2.15, 2.16, 2.18, 2.24 and 2.27 Å; nearest metal Ga at 3.17 Å", "moved_from_there_Å": 0.72, "s_electrons_gained_in_r²SCAN": 0.13, "initial-state_shift_in_r²SCAN_eV": 0.1, "of_which_the_change_from_the_perfect_film_eV": 0.31, "shift_with_the_hole_eV": {"r²SCAN": -0.48, "LAK": -0.53, "HSE06": -0.57}}, {"line": "Zn 2p of atom 65", "is": "a metal with a share of the trapped electrons", "neighbours": "O at 1.98 and 1.99 Å; nearest metal In at 2.55 Å", "from_the_defect_Å": 5.41, "in_the_perfect_film": "O at 1.87, 1.89 and 1.90 Å; nearest metal In at 3.10 Å", "moved_from_there_Å": 0.4, "s_electrons_gained_in_r²SCAN": 0.07, "initial-state_shift_in_r²SCAN_eV": 1.1, "of_which_the_change_from_the_perfect_film_eV": 0.46, "shift_with_the_hole_eV": {"r²SCAN": 0.27, "LAK": 0.24, "HSE06": 0.18}}], "other_atoms_within_4_Å": {"columns": "the atom (and its neighbours), its distance from the defect in Å, its initial-state shift in r²SCAN, and the change in that from the perfect film, in eV", "rows": ["O 135 (In2Ga, was In3Ga) 1.82 0.28 -0.09", "Ga 51 (4 O) 2.52 -0.29 -0.20", "In 23 (6 O) 2.67 -0.14 0.09", "Ga 48 (5 O, was 4 O) 2.74 0.15 -0.42", "O 163 (In2Ga, was In2Ga2) 2.94 0.06 -0.64", "O 142 (In3Ga) 3.02 0.14 -0.32", "O 145 (In3Ga) 3.04 0.00 0.36", "Ga 45 (6 O) 3.08 -0.12 0.06", "In 33 (4 O) 3.09 -0.14 0.03", "O 151 (In2Ga) 3.10 -0.38 -0.20", "O 105 (In3) 3.25 -0.01 -0.06", "O 126 (In3Zn, was In3) 3.28 -0.55 0.10", "O 160 (In3Ga) 3.28 -0.15 0.14", "O 165 (In2Ga2, was In2Ga) 3.38 0.01 -0.53", "O 91 (In3Ga) 3.40 -0.13 0.17", "In 37 (6 O) 3.45 0.20 0.30", "O 108 (In2Ga2, was In2Ga) 3.46 0.10 0.44", "O 130 (In3Ga) 3.51 0.14 -0.12", "In 22 (6 O) 3.60 -0.06 -0.31", "In 8 (6 O) 3.76 0.03 0.02", "O 106 (InGa2) 3.82 -0.56 -0.15"]}, "initial-state_shifts_in_r²SCAN_of_the_cell's_97_O_other_than_a_hydroxyl's": {"mean_change_from_the_perfect_film_of_the_13_within_4_Å_eV": -0.07, "greatest_eV": {"here": 0.79, "at_the_same_sites_in_the_perfect_film": 0.72}, "number_over_+0.8_eV": {"here": 0, "at_the_same_sites_in_the_perfect_film": 0}}, "rough_addition_to_the_shifts_beside_the_defect_if_it_were_alone,_with_no_background_or_free_carriers,_as_a_point_charge_in_the_film's_calculated_static_permittivity_eV": -0.19, "mean_seconds_for_one_hole_on_16_vCPUs,_with_the_last_two_starting_from_r²SCAN's_orbitals": {"the start in PBEsol": 346, "r²SCAN": 557, "LAK": 843, "HSE06": 3478}, "run_times": ["r²SCAN ground state, with core levels and field gradients, in VASP, 2 runs (168 to 169 atoms): 516 to 1,169 s each on 16 vCPUs (AMD EPYC).", "single points with a core hole in r²SCAN, then LAK, then HSE06, in VASP, 3 runs (169 atoms): 4,511 to 5,999 s each on 16 vCPUs (AMD EPYC).", "LAK ground state, with core levels and field gradients, in VASP (169 atoms): 627 s on 16 vCPUs (Intel Xeon).", "HSE06 ground state, with core levels and field gradients, in VASP (169 atoms): 2,929 s on 16 vCPUs (Intel Xeon)."]}